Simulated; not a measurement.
{"formula": "NiSb2O6", "space_group": "P4_2/mnm", "property": "altermagnetism and spin splitting", "method": {"name": "r²SCAN+U (U = 2.4 eV on Ni)", "program": "dft", "known_error": "Its classing of a given order agreed with a second analysis for all 137 antiferromagnets in our tests, so it is as sure as the calculated order and structure."}, "notes": ["These values belong to the calculated collinear order, which may well not be the real one, and another order would have others.", "In the calculated order, spins are opposed in half of the Ni–Ni pairs at 4.66 Å and in half at 5.68 Å. The real crystal's pattern can be another.", "The values leave out spin–orbit coupling.", "The remaining notes are on the crystal's structure and ground state.", "In our tests on oxides of divalent Mn or Ni, the gap in r²SCAN with a U was mostly too narrow, by up to 1.8 eV.", "r²SCAN+U can choose the wrong magnetic order, or give one to a crystal that really has none."], "values": {"is_altermagnet": false, "largest_spin_moment_within_a_sphere_μB": 1.71, "best_other_order_less_best_altermagnet_meV_per_magnetic_atom": -6.9}, "measured": ["Measured: ordered moment 1.6 μB (for Ni, 1.5 K, neutron powder diffraction)."], "structure": {"cell": {"a": 4.661, "c": 9.255}, "sites": [["Ni", "2a", 0, 0, 0], ["Sb", "4e", 0, 0, 0.3323], ["O", "4f", 0.3097, 0.3097, 0], ["O", "8j", 0.302, 0.302, 0.3284]], "relaxed_in": "r²SCAN+U (U = 2.4 eV on Ni)", "starting_structure": "a calculated one from the Materials Project"}, "ground_state": {"method": "r²SCAN+U", "program": "dft", "energy_above_hull_meV_per_atom": 0, "magnetic_order": "antiferromagnetic"}, "notes_on_the_results": {"notes": ["It isn't an altermagnet, since a translation takes one spin's atoms to the other's, which makes the two spins' bands the same at every k-point. Of the orders that were searched, the best altermagnet lies 6.9 meV per Ni higher. That compares the best order of each sort on the structure and k-points of the search's rougher runs, and so leaves out what each gains by relaxing."]}}